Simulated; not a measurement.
{"formula": "CsFeCl3·2H2O", "space_group": "Pcca", "property": "band gap and magnetic moments under pressure", "method": {"name": "r²SCAN+U (U = 2.5 eV on Fe), from cells of slightly less and more volume with the shape and atoms relaxed, at 0 K", "program": "dft", "known_error": "In our tests of r²SCAN on nine mostly stiff crystals without moments, the gap's dE/d ln V was on average 1.0 eV from the measured one and its dE/dP 7 meV per GPa, though a soft crystal's error per GPa can be many times that, and those tests say nothing of a magnet's slopes."}, "notes": ["The remaining notes are on the crystal's structure and ground state.", "In our tests on five chlorides and bromides, the gap in r²SCAN with a U was up to 1.5 eV too narrow.", "r²SCAN+U can choose the wrong magnetic order, or give one to a crystal that really has none."], "caution": "Some of these results are doubtful; see the notes after them.", "values": {"gap_slope_with_pressure_meV_per_GPa": -5.4, "gap_slope_with_log_volume_eV": 0.1, "least_direct_gap_slope_with_log_volume_eV": 0.06, "log_moment_slope_with_log_volume": 0.0, "hydrostatic_bulk_modulus_GPa": 19.1}, "structure": {"cell": {"a": 8.953, "b": 7.286, "c": 11.382}, "sites": [["Cs", "4d", 0.25, 0, 0.1465], ["Fe", "4c", 0, 0.4727, 0.25], ["O", "8f", 0.0688, 0.3141, 0.867], ["H", "8f", 0.0214, 0.3132, 0.9443], ["H", "8f", 0.1764, 0.3063, 0.881], ["Cl", "4e", 0.25, 0.5, 0.1512], ["Cl", "8f", 0.088, 0.2322, 0.3896]], "relaxed_in": "r²SCAN+U (U = 2.5 eV on Fe)", "starting_structure": "a measured one, of the deuterated compound, from the Crystallography Open Database"}, "ground_state": {"method": "r²SCAN+U", "program": "dft", "energy_above_hull_meV_per_atom": 0, "band_gap_eV": 3.33, "magnetic_order": "antiferromagnetic"}, "notes_on_the_results": {"notes": ["With 2% less and more volume (steps of 0.02 in ln V), and the shape and atoms relaxed, in the same magnetic order, the pressure changes by +0.40 and −0.36 GPa, which is a bulk modulus of 19.1 GPa. Each 1% of volume changes a by 0.15%, b by 0.55% and c by 0.31%.", "The r²SCAN+U gap changes by −2 meV when squeezed and by +2 meV when stretched, so dE/d ln V is 0.10 eV and dE/dP is −5.4 meV per GPa.", "The least direct gap changes by −1 meV when squeezed and by +1 meV when stretched, so its dE/d ln V is 0.06 eV and its dE/dP is −3.0 meV per GPa.", "The integral of the spin density's size, which is 0.36 μB per atom, changes by −0.01% when squeezed and by +0.01% when stretched, so d ln m/d ln V is 0.00.", "Its elastic constants didn't settle whether the structure is mechanically stable, and these results are for it with its symmetry kept.", "A slope of under 1 eV in the volume is within the method's error, so even its sign is unsure."]}, "run_times": {"this_property": ["r²SCAN+U relaxation in a fixed cell, 6 runs (44 atoms, 72 k-points, spin-polarised): from 88 s (1 step) to 3.5 min (5 steps) on 16 vCPUs (AMD EPYC), summing to 16 min.", "r²SCAN+U single point with band energies, 3 runs (44 atoms, 72 k-points, bands at 21 k-points, spin-polarised): 75 to 89 s each on 16 vCPUs (AMD EPYC), summing to 4.0 min.", "Together these used 5.3 vCPU-hours."]}}